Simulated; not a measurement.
{"material": "amorphous Sc₀.₈B₀.₂O₁.₅ on InGaAs₂", "family": "amorphous insulators on silicon, germanium and other cubic channels", "design": {"channel": "InGaAs2", "host": "Sc", "guest": "B", "share": 0.2, "nitrogen": 0}, "what": "one periodic stack of amorphous Sc₀.₈B₀.₂O₁.₅ and InGaAs₂(001), with two interfaces", "formula": "Ga24In24Sc48As40B12O102", "method": "A stack is periodic, with two abrupt interfaces on InGaAs₂(001), and has no native oxide, interlayer, hydrogen or fixed charge. Both of the channel's faces end in Ga and In. The insulator has just enough extra anions to take the electrons of the faces' cut bonds. The channel is an unstrained, ordered cell of eight atoms, and not a random alloy. The insulator was melted and quenched between the faces by the learned potential PET-MAD, with every mass set to 25 u, under restraints that keep the channel whole, its back bonds free of anions, the anions apart and the film unpolarised. Then r²SCAN relaxed it for up to about eight steps at one k-point, with the channel's inner planes held, and lined up the two sides by the potentials at their atoms. The insulator's edges are medians over 6 cells of the glass alone, which PET-MAD quenched and r²SCAN relaxed. They are from PBE0 with 1/ε∞ of exact exchange, in one snapshot of PET-MAD's zero-point and 300 K vibrations. The channel's edges are HSE06's at r²SCAN's lattice, with the valence edge raised as spin–orbit coupling raises r²SCAN's. The code is our DFT code, but for the channel's lattice and spin–orbit shift and the glass's ε∞, which are VASP's.", "check_against_measurements": {"summary": "This method failed its check, against internal photoemission from one group on 12 channels and photoemission from seven groups on silicon. Between channels, a change in the insulator's conduction edge over the channel's valence edge was 0.68 eV off (root mean square), where 0.5 was allowed and predicting no change gives 0.70. A change of insulator was 0.69 eV off for electrons, against 0.64, and 0.87 for holes, against 0.92. Without silica, both were about twice as far off as predicting no change. Against internal photoemission, the conduction edges of insulators other than silica lay 0.5 eV too low on silicon, on average, and 0.5 eV too high on germanium. Barriers for holes were 0.7 eV too high on average, and Al₂O₃'s and HfO₂'s on silicon 0.9 to 2.3 eV too high. Nine of the alloy channels weren't compared, SiGe among them. The channel's gap, which the barrier for electrons subtracts, is unchecked, as are the density, the permittivity and the bonds.", "properties": {}}, "caveats": ["The potential feels no long-range field, and it sets where the ions near the interface end up, and so the interface's dipole. Melting eight pairs again in r²SCAN moved their mean barriers by up to 0.7 eV, and the standard errors leave that out.", "A stack has a gap if r²SCAN gives it over 0.3 eV at its one k-point. The others are averaged in, and the mean is unsound if they are the majority.", "By our own rule, a cell is partly crystallised if its cations' strongest Bragg peak is over half a perfect crystal's. Glassy ones have 0.15 to 0.4 of it, and some lie between.", "The hybrid's gaps of these glasses can miss those of real films by about 2 eV either way. Silica's is 9.9 eV against a measured 8.9 (Afanas'ev and Stesmans, 2000)."], "this_stack": {"electron_barrier_ev": 3.116, "hole_barrier_ev": 2.792, "r2scan_gap_at_one_k_point_ev": 1.478}, "mean_of_all_stacks": {"electron_barrier_ev": 3.041, "hole_barrier_ev": 2.868, "percent_with_a_gap": 100.0}, "partly_crystallised": false, "strongest_bragg_peak_of_the_cations": 0.121, "mean_atom_of_the_channel_faces": {"bonds_to_insulator_anions": 2.25, "bonds_to_insulator_cations": 0.125, "bonds_along_the_face": 0.0, "share_with_under_four_bonds": 0.062}, "largest_force_left_ev_angstrom": 0.107, "quench_ps": 14.1, "structure_from_learned_potential": {"lattice_angstrom": [[11.782, 0.0, 0.0], [0.0, 11.782, 0.0], [0.0, 0.0, 32.347]], "sites_fractional": [["Ga", 0.014, 0.024, 0.4623], ["In", 0.2511, 0.2527, 0.4717], ["Ga", 0.9706, 0.4531, 0.4391], ["In", 0.2898, 0.8034, 0.4689], ["Ga", 0.5201, 0.0189, 0.4537], ["In", 0.7488, 0.232, 0.4603], ["Ga", 0.4886, 0.4959, 0.4476], ["In", 0.6877, 0.7045, 0.4551], ["As", 0.1312, 0.3623, 0.4086], ["As", 0.3823, 0.1368, 0.4143], ["As", 0.1242, 0.8823, 0.4186], ["As", 0.3791, 0.6444, 0.4108], ["As", 0.62, 0.3669, 0.412], ["As", 0.8859, 0.1204, 0.4109], ["As", 0.616, 0.8733, 0.4085], ["As", 0.8761, 0.6259, 0.4153], ["Ga", 0.0013, 0.2472, 0.3644], ["In", 0.2528, 0.0037, 0.3672], ["Ga", 0.0042, 0.7542, 0.368], ["In", 0.2542, 0.5072, 0.3652], ["Ga", 0.4986, 0.2502, 0.3655], ["In", 0.7525, 0.9985, 0.3641], ["Ga", 0.4975, 0.7518, 0.3631], ["In", 0.7483, 0.4977, 0.3647], ["As", 0.1151, 0.125, 0.3187], ["As", 0.385, 0.375, 0.3187], ["As", 0.1151, 0.625, 0.3187], ["As", 0.385, 0.875, 0.3187], ["As", 0.6151, 0.125, 0.3187], ["As", 0.885, 0.375, 0.3187], ["As", 0.6151, 0.625, 0.3187], ["As", 0.885, 0.875, 0.3187], ["Ga", 0.0, 0.0, 0.2732], ["In", 0.25, 0.25, 0.2732], ["Ga", 0.0, 0.5, 0.2732], ["In", 0.25, 0.75, 0.2732], ["Ga", 0.5, 0.0, 0.2732], ["In", 0.75, 0.25, 0.2732], ["Ga", 0.5, 0.5, 0.2732], ["In", 0.75, 0.75, 0.2732], ["As", 0.1151, 0.375, 0.2276], ["As", 0.385, 0.125, 0.2276], ["As", 0.1151, 0.875, 0.2276], ["As", 0.385, 0.625, 0.2276], ["As", 0.6151, 0.375, 0.2276], ["As", 0.885, 0.125, 0.2276], ["As", 0.6151, 0.875, 0.2276], ["As", 0.885, 0.625, 0.2276], ["Ga", 0.0, 0.25, 0.1821], ["In", 0.25, 0.0, 0.1821], ["Ga", 0.0, 0.75, 0.1821], ["In", 0.25, 0.5, 0.1821], ["Ga", 0.5, 0.25, 0.1821], ["In", 0.75, 0.0, 0.1821], ["Ga", 0.5, 0.75, 0.1821], ["In", 0.75, 0.5, 0.1821], ["As", 0.1151, 0.125, 0.1366], ["As", 0.385, 0.375, 0.1366], ["As", 0.1151, 0.625, 0.1366], ["As", 0.385, 0.875, 0.1366], ["As", 0.6151, 0.125, 0.1366], ["As", 0.885, 0.375, 0.1366], ["As", 0.6151, 0.625, 0.1366], ["As", 0.885, 0.875, 0.1366], ["Ga", 0.0045, 0.0003, 0.0892], ["In", 0.249, 0.2473, 0.0915], ["Ga", 0.9982, 0.504, 0.0926], ["In", 0.2469, 0.7522, 0.0895], ["Ga", 0.5051, 0.9985, 0.0919], ["In", 0.7552, 0.2432, 0.0889], ["Ga", 0.5074, 0.4982, 0.0915], ["In", 0.7506, 0.7485, 0.0894], ["As", 0.1203, 0.3853, 0.0478], ["As", 0.3831, 0.1169, 0.0477], ["As", 0.1229, 0.8815, 0.0392], ["As", 0.3934, 0.6263, 0.0471], ["As", 0.626, 0.3802, 0.0443], ["As", 0.8931, 0.1189, 0.0413], ["As", 0.6312, 0.891, 0.044], ["As", 0.8849, 0.6163, 0.0442], ["Ga", 0.9992, 0.2733, 0.0035], ["In", 0.296, 0.9733, 0.9942], ["Ga", 0.9933, 0.7527, 0.0009], ["In", 0.2746, 0.4856, 0.0033], ["Ga", 0.5023, 0.247, 0.0084], ["In", 0.7843, 0.9825, 0.9859], ["Ga", 0.503, 0.765, 0.007], ["In", 0.7847, 0.4667, 0.9932], ["B", 0.9383, 0.0803, 0.5958], ["O", 0.1529, 0.2817, 0.8616], ["Sc", 0.4643, 0.4299, 0.6991], ["Sc", 0.3693, 0.6942, 0.6771], ["O", 0.7441, 0.5623, 0.9414], ["B", 0.0099, 0.1209, 0.8561], ["Sc", 0.8556, 0.833, 0.7064], ["O", 0.4308, 0.9218, 0.486], ["Sc", 0.9632, 0.7726, 0.6116], ["Sc", 0.2724, 0.1739, 0.7064], ["O", 0.5867, 0.7094, 0.9622], ["Sc", 0.9713, 0.2538, 0.5194], ["Sc", 0.512, 0.8313, 0.9186], ["O", 0.6752, 0.779, 0.5124], ["B", 0.3448, 0.5296, 0.8053], ["O", 0.4203, 0.7921, 0.7338], ["O", 0.3105, 0.5092, 0.6837], ["O", 0.5964, 0.1418, 0.7348], ["O", 0.507, 0.5988, 0.6886], ["O", 0.2955, 0.682, 0.5163], ["Sc", 0.717, 0.2826, 0.7339], ["O", 0.0864, 0.0941, 0.6731], ["O", 0.4756, 0.4391, 0.9232], ["O", 0.4844, 0.8479, 0.8558], ["Sc", 0.3789, 0.9773, 0.5403], ["O", 0.6142, 0.2542, 0.674], ["B", 0.4905, 0.8093, 0.6107], ["O", 0.3313, 0.1536, 0.5219], ["Sc", 0.631, 0.1051, 0.9202], ["B", 0.3537, 0.0346, 0.9038], ["O", 0.4163, 0.3031, 0.5645], ["O", 0.6619, 0.5487, 0.574], ["O", 0.4226, 0.8376, 0.5765], ["O", 0.9462, 0.943, 0.7459], ["Sc", 0.7992, 0.8795, 0.5332], ["O", 0.077, 0.2322, 0.9562], ["O", 0.6149, 0.1095, 0.487], ["O", 0.1798, 0.3795, 0.5133], ["O", 0.7029, 0.9852, 0.5683], ["O", 0.4336, 0.5367, 0.5631], ["Sc", 0.666, 0.1376, 0.5486], ["B", 0.6743, 0.7519, 0.7739], ["Sc", 0.3024, 0.4828, 0.62], ["Sc", 0.1678, 0.9316, 0.6667], ["O", 0.0641, 0.0704, 0.8231], ["O", 0.4605, 0.3964, 0.6358], ["Sc", 0.8898, 0.508, 0.6955], ["O", 0.2376, 0.5466, 0.9446], ["Sc", 0.5388, 0.6956, 0.8351], ["Sc", 0.7267, 0.2144, 0.8349], ["O", 0.826, 0.2201, 0.6934], ["Sc", 0.4946, 0.3413, 0.8634], ["Sc", 0.2417, 0.3227, 0.8148], ["Sc", 0.3098, 0.5919, 0.8884], ["O", 0.8981, 0.3864, 0.6428], ["Sc", 0.7321, 0.8863, 0.8566], ["O", 0.2001, 0.9375, 0.6071], ["O", 0.8861, 0.8824, 0.8408], ["O", 0.1797, 0.5121, 0.567], ["O", 0.0839, 0.6635, 0.9683], ["Sc", 0.5671, 0.6633, 0.5443], ["O", 0.6488, 0.6369, 0.7833], ["O", 0.3887, 0.3493, 0.9822], ["O", 0.4757, 0.1129, 0.5693], ["O", 0.4086, 0.2713, 0.7179], ["O", 0.3201, 0.4726, 0.8427], ["O", 0.658, 0.0459, 0.8514], ["Sc", 0.2728, 0.7621, 0.7627], ["B", 0.0909, 0.2863, 0.7435], ["Sc", 0.4906, 0.0052, 0.8405], ["O", 0.0202, 0.3861, 0.5591], ["Sc", 0.1462, 0.2032, 0.6277], ["Sc", 0.0255, 0.4682, 0.6191], ["O", 0.8835, 0.3344, 0.9702], ["O", 0.6517, 0.8248, 0.805], ["O", 0.9313, 0.6109, 0.6225], ["O", 0.3779, 0.4169, 0.4758], ["O", 0.9541, 0.9491, 0.5084], ["B", 0.1249, 0.4237, 0.5467], ["O", 0.6098, 0.4397, 0.7375], ["O", 0.9141, 0.1927, 0.8544], ["O", 0.5714, 0.5898, 0.4839], ["O", 0.0336, 0.1323, 0.579], ["Sc", 0.7772, 0.271, 0.6383], ["O", 0.1829, 0.8879, 0.7904], ["O", 0.1548, 0.3035, 0.7086], ["B", 0.406, 0.3553, 0.9394], ["O", 0.8389, 0.4183, 0.7472], ["O", 0.2251, 0.7813, 0.6976], ["Sc", 0.4723, 0.2151, 0.6275], ["O", 0.0826, 0.7792, 0.5688], ["O", 0.7932, 0.7933, 0.6494], ["Sc", 0.1937, 0.4762, 0.7274], ["Sc", 0.9324, 0.0922, 0.7098], ["Sc", 0.7505, 0.6485, 0.6163], ["O", 0.578, 0.1613, 0.9724], ["O", 0.8103, 0.1976, 0.5215], ["O", 0.9359, 0.962, 0.597], ["O", 0.9054, 0.3575, 0.4752], ["O", 0.1757, 0.687, 0.9005], ["O", 0.1697, 0.3681, 0.6256], ["Sc", 0.251, 0.7588, 0.5729], ["O", 0.8032, 0.1024, 0.937], ["Sc", 0.6728, 0.4588, 0.8007], ["O", 0.4084, 0.8501, 0.9718], ["Sc", 0.9172, 0.3204, 0.7913], ["B", 0.4066, 0.1969, 0.5498], ["O", 0.0657, 0.5227, 0.6842], ["Sc", 0.1908, 0.1998, 0.9115], ["O", 0.0843, 0.1524, 0.4874], ["Sc", 0.9236, 0.2082, 0.9215], ["O", 0.0211, 0.8295, 0.6687], ["Sc", 0.6485, 0.6045, 0.716], ["O", 0.3733, 0.6434, 0.8085], ["O", 0.5854, 0.7463, 0.603], ["O", 0.9135, 0.6689, 0.7198], ["Sc", 0.7452, 0.7381, 0.9408], ["Sc", 0.5914, 0.5645, 0.9114], ["O", 0.1668, 0.6319, 0.7522], ["B", 0.5807, 0.153, 0.6933], ["O", 0.2323, 0.9063, 0.5252], ["O", 0.6209, 0.2486, 0.8865], ["O", 0.8119, 0.992, 0.6823], ["O", 0.0456, 0.1007, 0.8958], ["O", 0.2793, 0.0517, 0.9358], ["O", 0.3332, 0.4636, 0.7708], ["O", 0.2938, 0.6577, 0.6213], ["O", 0.7404, 0.553, 0.6693], ["O", 0.7025, 0.7755, 0.7343], ["O", 0.8701, 0.822, 0.9736], ["O", 0.4232, 0.0353, 0.7853], ["Sc", 0.2479, 0.0424, 0.8046], ["O", 0.3577, 0.2832, 0.9125], ["O", 0.6712, 0.7218, 0.883], ["Sc", 0.46, 0.2061, 0.773], ["O", 0.797, 0.3807, 0.8307], ["O", 0.5277, 0.0748, 0.6685], ["O", 0.4566, 0.8368, 0.6508], ["O", 0.4688, 0.0148, 0.9086], ["O", 0.0104, 0.2081, 0.75], ["O", 0.3933, 0.249, 0.8284], ["O", 0.6405, 0.2701, 0.5915], ["O", 0.0988, 0.3733, 0.7739], ["O", 0.8272, 0.7664, 0.5736], ["O", 0.8439, 0.134, 0.6098], ["Sc", 0.5496, 0.4209, 0.5822], ["B", 0.1579, 0.6387, 0.938], ["Sc", 0.3128, 0.5133, 0.5206], ["O", 0.575, 0.5091, 0.8505], ["Sc", 0.4485, 0.937, 0.7049], ["Sc", 0.7707, 0.9485, 0.6266], ["O", 0.7997, 0.2016, 0.779], ["O", 0.2992, 0.0044, 0.7039], ["O", 0.6761, 0.9078, 0.9278], ["O", 0.3162, 0.0416, 0.8637], ["Sc", 0.0893, 0.947, 0.5557], ["O", 0.595, 0.2998, 0.8039], ["Sc", 0.0061, 0.9204, 0.8013], ["O", 0.2518, 0.184, 0.7713], ["O", 0.3075, 0.1825, 0.6417], ["O", 0.4546, 0.6679, 0.8963], ["Sc", 0.0745, 0.6875, 0.7017]]}, "structure_after_r2scan": {"lattice_angstrom": [[11.782, 0.0, 0.0], [0.0, 11.782, 0.0], [0.0, 0.0, 32.347]], "sites_fractional": [["Ga", 0.0018, 0.0201, 0.4612], ["In", 0.23, 0.2434, 0.4689], ["Ga", 0.9648, 0.4521, 0.439], ["In", 0.2799, 0.7969, 0.4661], ["Ga", 0.5103, 0.0149, 0.4529], ["In", 0.7402, 0.232, 0.4588], ["Ga", 0.4844, 0.4951, 0.4457], ["In", 0.6892, 0.7047, 0.4508], ["As", 0.1245, 0.3614, 0.4074], ["As", 0.377, 0.1368, 0.4136], ["As", 0.117, 0.8812, 0.4173], ["As", 0.3771, 0.6456, 0.4094], ["As", 0.6148, 0.3649, 0.4106], ["As", 0.8793, 0.1206, 0.41], ["As", 0.6104, 0.8736, 0.4073], ["As", 0.8775, 0.6267, 0.4141], ["Ga", 0.9974, 0.245, 0.3639], ["In", 0.2508, 0.0017, 0.3672], ["Ga", 0.0038, 0.7535, 0.3671], ["In", 0.2525, 0.5054, 0.3654], ["Ga", 0.4956, 0.2474, 0.3648], ["In", 0.7493, 0.9963, 0.3638], ["Ga", 0.496, 0.751, 0.3623], ["In", 0.7473, 0.4962, 0.365], ["As", 0.1151, 0.125, 0.3187], ["As", 0.385, 0.375, 0.3187], ["As", 0.1151, 0.625, 0.3187], ["As", 0.385, 0.875, 0.3187], ["As", 0.6151, 0.125, 0.3187], ["As", 0.885, 0.375, 0.3187], ["As", 0.6151, 0.625, 0.3187], ["As", 0.885, 0.875, 0.3187], ["Ga", 0.0, 0.0, 0.2732], ["In", 0.25, 0.25, 0.2732], ["Ga", 0.0, 0.5, 0.2732], ["In", 0.25, 0.75, 0.2732], ["Ga", 0.5, 0.0, 0.2732], ["In", 0.75, 0.25, 0.2732], ["Ga", 0.5, 0.5, 0.2732], ["In", 0.75, 0.75, 0.2732], ["As", 0.1151, 0.375, 0.2276], ["As", 0.385, 0.125, 0.2276], ["As", 0.1151, 0.875, 0.2276], ["As", 0.385, 0.625, 0.2276], ["As", 0.6151, 0.375, 0.2276], ["As", 0.885, 0.125, 0.2276], ["As", 0.6151, 0.875, 0.2276], ["As", 0.885, 0.625, 0.2276], ["Ga", 0.0, 0.25, 0.1821], ["In", 0.25, 0.0, 0.1821], ["Ga", 0.0, 0.75, 0.1821], ["In", 0.25, 0.5, 0.1821], ["Ga", 0.5, 0.25, 0.1821], ["In", 0.75, 0.0, 0.1821], ["Ga", 0.5, 0.75, 0.1821], ["In", 0.75, 0.5, 0.1821], ["As", 0.1151, 0.125, 0.1366], ["As", 0.385, 0.375, 0.1366], ["As", 0.1151, 0.625, 0.1366], ["As", 0.385, 0.875, 0.1366], ["As", 0.6151, 0.125, 0.1366], ["As", 0.885, 0.375, 0.1366], ["As", 0.6151, 0.625, 0.1366], ["As", 0.885, 0.875, 0.1366], ["Ga", 0.0022, 0.0013, 0.0891], ["In", 0.2487, 0.2469, 0.0921], ["Ga", 0.9968, 0.5045, 0.0925], ["In", 0.2455, 0.7526, 0.0897], ["Ga", 0.5043, 0.9991, 0.0916], ["In", 0.7532, 0.2446, 0.0886], ["Ga", 0.5068, 0.4981, 0.0918], ["In", 0.7484, 0.7502, 0.0894], ["As", 0.115, 0.3805, 0.0487], ["As", 0.3797, 0.1156, 0.0479], ["As", 0.1169, 0.8791, 0.0396], ["As", 0.3918, 0.6251, 0.0476], ["As", 0.6221, 0.38, 0.0438], ["As", 0.8891, 0.1186, 0.0408], ["As", 0.6283, 0.8914, 0.0432], ["As", 0.8797, 0.6151, 0.0445], ["Ga", 0.994, 0.2728, 0.0027], ["In", 0.2882, 0.9706, 0.9958], ["Ga", 0.9842, 0.7524, 0.001], ["In", 0.271, 0.4807, 0.0069], ["Ga", 0.4973, 0.2454, 0.0085], ["In", 0.7776, 0.9845, 0.9852], ["Ga", 0.4982, 0.7643, 0.007], ["In", 0.7793, 0.4681, 0.9925], ["B", 0.9082, 0.0833, 0.5918], ["O", 0.1431, 0.2834, 0.8614], ["Sc", 0.4483, 0.4252, 0.6962], ["Sc", 0.3503, 0.6879, 0.6718], ["O", 0.7357, 0.5628, 0.9409], ["B", 0.995, 0.1217, 0.8552], ["Sc", 0.8399, 0.8394, 0.705], ["O", 0.4152, 0.9199, 0.4842], ["Sc", 0.9425, 0.781, 0.6118], ["Sc", 0.2504, 0.1792, 0.7054], ["O", 0.5786, 0.7097, 0.9613], ["Sc", 0.9587, 0.2553, 0.519], ["Sc", 0.5022, 0.8318, 0.919], ["O", 0.6725, 0.7802, 0.5075], ["B", 0.3288, 0.5386, 0.8044], ["O", 0.4058, 0.7946, 0.7284], ["O", 0.2895, 0.5031, 0.6832], ["O", 0.5749, 0.1393, 0.7321], ["O", 0.4864, 0.5941, 0.6842], ["O", 0.2668, 0.6642, 0.5094], ["Sc", 0.6949, 0.2822, 0.7347], ["O", 0.0722, 0.1009, 0.6742], ["O", 0.4503, 0.4509, 0.9213], ["O", 0.4797, 0.8521, 0.8562], ["Sc", 0.359, 0.9749, 0.5381], ["O", 0.5895, 0.2575, 0.6726], ["B", 0.4709, 0.803, 0.6049], ["O", 0.3111, 0.1513, 0.5194], ["Sc", 0.6221, 0.1053, 0.9199], ["B", 0.3427, 0.0388, 0.9062], ["O", 0.3964, 0.3078, 0.5588], ["O", 0.6579, 0.5421, 0.5749], ["O", 0.3932, 0.8319, 0.5737], ["O", 0.9292, 0.9489, 0.7453], ["Sc", 0.7895, 0.8779, 0.5332], ["O", 0.0692, 0.2319, 0.9552], ["O", 0.6046, 0.1081, 0.4851], ["O", 0.1603, 0.373, 0.5118], ["O", 0.6849, 0.9834, 0.5661], ["O", 0.4424, 0.5407, 0.55], ["Sc", 0.651, 0.1369, 0.5466], ["B", 0.661, 0.7528, 0.7728], ["Sc", 0.2716, 0.4627, 0.6224], ["Sc", 0.1485, 0.9401, 0.664], ["O", 0.0482, 0.0709, 0.8222], ["O", 0.4385, 0.3961, 0.632], ["Sc", 0.87, 0.516, 0.6971], ["O", 0.2239, 0.5371, 0.9491], ["Sc", 0.524, 0.6975, 0.8342], ["Sc", 0.7113, 0.2138, 0.8342], ["O", 0.8037, 0.2246, 0.6928], ["Sc", 0.4806, 0.3459, 0.8627], ["Sc", 0.2268, 0.3313, 0.8142], ["Sc", 0.3086, 0.5779, 0.8949], ["O", 0.8643, 0.3962, 0.6421], ["Sc", 0.7183, 0.8865, 0.8561], ["O", 0.1708, 0.0069, 0.6056], ["O", 0.8721, 0.8846, 0.8393], ["O", 0.1726, 0.5054, 0.5659], ["O", 0.0698, 0.6597, 0.9685], ["Sc", 0.5749, 0.6535, 0.539], ["O", 0.6338, 0.6378, 0.7822], ["O", 0.3862, 0.3499, 0.982], ["O", 0.456, 0.1158, 0.5665], ["O", 0.3891, 0.2732, 0.7181], ["O", 0.3085, 0.4836, 0.8425], ["O", 0.6449, 0.0476, 0.8516], ["Sc", 0.2601, 0.7692, 0.759], ["B", 0.0733, 0.2932, 0.745], ["Sc", 0.4767, 0.0102, 0.8425], ["O", 0.0005, 0.3961, 0.5565], ["Sc", 0.134, 0.1779, 0.622], ["Sc", 0.9995, 0.4628, 0.6194], ["O", 0.8783, 0.3362, 0.9698], ["O", 0.6402, 0.8246, 0.8043], ["O", 0.9209, 0.6179, 0.6254], ["O", 0.3688, 0.4142, 0.4706], ["O", 0.944, 0.9448, 0.5072], ["B", 0.1092, 0.4232, 0.5453], ["O", 0.5884, 0.4417, 0.7356], ["O", 0.9005, 0.1946, 0.8535], ["O", 0.5806, 0.5844, 0.4785], ["O", 0.9987, 0.14, 0.5743], ["Sc", 0.7524, 0.2738, 0.6377], ["O", 0.1707, 0.8939, 0.788], ["O", 0.139, 0.3112, 0.7111], ["B", 0.3936, 0.3582, 0.9391], ["O", 0.8139, 0.423, 0.7492], ["O", 0.2103, 0.7848, 0.69], ["Sc", 0.4563, 0.2147, 0.6243], ["O", 0.0859, 0.7953, 0.5795], ["O", 0.7752, 0.8041, 0.6461], ["Sc", 0.1737, 0.4814, 0.728], ["Sc", 0.9142, 0.0991, 0.7107], ["Sc", 0.7384, 0.6501, 0.6157], ["O", 0.5747, 0.16, 0.9728], ["O", 0.7965, 0.1989, 0.5202], ["O", 0.9091, 0.9649, 0.5931], ["O", 0.8933, 0.3555, 0.4725], ["O", 0.1756, 0.6782, 0.9035], ["O", 0.1375, 0.3535, 0.6233], ["Sc", 0.2396, 0.7317, 0.5661], ["O", 0.7944, 0.1045, 0.9362], ["Sc", 0.6608, 0.4597, 0.799], ["O", 0.401, 0.8491, 0.9727], ["Sc", 0.9, 0.323, 0.7919], ["B", 0.3869, 0.1985, 0.5464], ["O", 0.046, 0.5211, 0.6839], ["Sc", 0.1813, 0.1963, 0.9101], ["O", 0.0703, 0.1491, 0.4861], ["Sc", 0.9152, 0.2106, 0.9211], ["O", 0.0016, 0.8412, 0.6683], ["Sc", 0.6208, 0.6089, 0.7157], ["O", 0.3644, 0.65, 0.8036], ["O", 0.5675, 0.7462, 0.5955], ["O", 0.9025, 0.6769, 0.7189], ["Sc", 0.7379, 0.7393, 0.9402], ["Sc", 0.5847, 0.5677, 0.9102], ["O", 0.1515, 0.6434, 0.7479], ["B", 0.5644, 0.1514, 0.6907], ["O", 0.215, 0.8983, 0.5242], ["O", 0.6039, 0.2493, 0.8857], ["O", 0.7979, 0.999, 0.6816], ["O", 0.0334, 0.1019, 0.8946], ["O", 0.2695, 0.0524, 0.9385], ["O", 0.3076, 0.4693, 0.7713], ["O", 0.2868, 0.6402, 0.6164], ["O", 0.7243, 0.5688, 0.6713], ["O", 0.6871, 0.7767, 0.7331], ["O", 0.862, 0.8227, 0.9732], ["O", 0.4046, 0.0395, 0.7887], ["Sc", 0.2315, 0.0474, 0.8063], ["O", 0.348, 0.2836, 0.9126], ["O", 0.6622, 0.7194, 0.8825], ["Sc", 0.4405, 0.2052, 0.7723], ["O", 0.7794, 0.3794, 0.8312], ["O", 0.5248, 0.0702, 0.6636], ["O", 0.4408, 0.8303, 0.6454], ["O", 0.4575, 0.0164, 0.9098], ["O", 0.9929, 0.2141, 0.7502], ["O", 0.3787, 0.2599, 0.8268], ["O", 0.6192, 0.2701, 0.5897], ["O", 0.0774, 0.3794, 0.7757], ["O", 0.8184, 0.7539, 0.5701], ["O", 0.8151, 0.1349, 0.6083], ["Sc", 0.5342, 0.4236, 0.5799], ["B", 0.1492, 0.6319, 0.9405], ["Sc", 0.3053, 0.4963, 0.5175], ["O", 0.5637, 0.509, 0.8497], ["Sc", 0.4309, 0.934, 0.697], ["Sc", 0.7425, 0.9606, 0.6271], ["O", 0.7842, 0.2011, 0.7779], ["O", 0.2839, 0.008, 0.6995], ["O", 0.6675, 0.9079, 0.9263], ["O", 0.3013, 0.0526, 0.8667], ["Sc", 0.0767, 0.9535, 0.5552], ["O", 0.5834, 0.2983, 0.8009], ["Sc", 0.9923, 0.9208, 0.7998], ["O", 0.2359, 0.1861, 0.7715], ["O", 0.2966, 0.1924, 0.6417], ["O", 0.4465, 0.6704, 0.895], ["Sc", 0.0589, 0.6911, 0.697]]}, "definitions": "The barrier for holes is the channel's valence edge less the insulator's, and that for electrons is the insulator's conduction edge less the channel's. By our own rule, the glass's valence edge passes over one filled level for every 20 anions, which in oxides usually puts it 0.2 to 0.7 eV under the highest, and with nitrogen can put it further. Its conduction edge passes over up to as many empty levels that are spread over fewer than ten atoms.", "run_times": ["r²SCAN and HSE06 on the channel's crystal in our DFT code (8 atoms): 279 s on 16 vCPUs (AMD EPYC).", "melt, quench and vibrations of the glass with PET-MAD, 6 runs (110 atoms): 2,205 to 3,128 s each on 4 vCPUs (AMD EPYC).", "r²SCAN relaxation of the glass in our DFT code, 6 runs (110 atoms): 104 to 653 s each on 16 vCPUs (AMD EPYC, Intel Xeon).", "levels of the glass in our DFT code, once with HSE06 and twice with dielectric-dependent PBE0, 6 runs (110 atoms): 317 to 787 s each on 16 vCPUs (AMD EPYC, Intel Xeon).", "melt and quench of the insulator on the channel with PET-MAD, 10 runs (250 atoms): 962 to 1,588 s each on 16 vCPUs (AMD EPYC).", "r²SCAN relaxation of the stack in our DFT code, 10 runs (250 atoms): 298 to 960 s each on 16 vCPUs (AMD EPYC, Intel Xeon)."]}